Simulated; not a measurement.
{"material": "HfO2 with Dy on 6.25% of the cation sites and compensating vacancies on 1.56% of the O sites, stress-free", "wanted": "its permittivity, stiffness and piezoelectric constants", "series": ["HfO2 with 2 X on cation sites and 1 anion vacancy, in a cell of 32 formula units, stress-free: the element X changes", "Fluorite oxides with 2 Dy on cation sites and 1 anion vacancy, in a cell of 32 formula units, stress-free: the host changes", "HfO2 with 2n Dy on cation sites and n anion vacancies, in a cell of 32 formula units, stress-free: the number n changes"], "method": "Plane-wave PAW DFT in our DFT code, at 0 K, in a neutral periodic cell of 32 formula units, Hf30Dy2O63, with a smooth cutoff centred at 570 eV (510 in HSE06). Structures were searched with the learned potential PET-MAD, and relaxed on the forces of r²SCAN+rVV10. The cations are in one fixed quasi-random arrangement. Vacancies and guest anions are on the lowest sites that a search of each stress-free phase found. The search for the tetragonal phase leans against forms in which Hf and Zr lose their eighth bond, so such a form can lie lower. The cell's edges are relaxed and its angles held, but for the monoclinic one. The 4f shell of Dy is held in the core. Values in r²SCAN, PBEsol, LDA and HSE06 are each relaxed again in that functional, on its own lattice. Gaps are between the last filled and the first empty level on four k-points that include Γ, after a search for lower electronic states. Optical permittivities and Born charges are by perturbation theory, on k-points that our DFT code refines. The ions' harmonic response, the stiffness and the Berry phases are by finite differences on the k-point (¼, ¼, ¼), and in HSE06 on those four points.", "definitions": "Permittivities are relative and at fixed strain, stiffnesses are at fixed field, and piezoelectric constants are the proper ones. All are those of one domain, with no part from moving walls, hopping defects or a change of phase. Axes 1, 2 and 3 are x, y and z, which lie along or near each cell's a, b and c. In the polar phase a is the long axis, and c points along the polarisation as counted from the fluorite structure. The tetragonal phase has a cell like the fluorite's, and its fourfold axis is that of its largest shift, which is usually a. d33f is along c, with the plane across it clamped. A mean is a third of the trace. The effective polar frequency is that at which one vibration with all the Born charges' strength would give the ions' part of the permittivity. The shifts are means along axis 3, for a field or a strain along it, and linearity is tested only there. Coordinations are Hoppe's effective ones.", "known_errors": ["Mean errors of r²SCAN+rVV10 against measurements at room temperature, with marks that were set beforehand: monoclinic and polar fluorites' static permittivity, 17% on 4 values (mark 25%); bulk yttria-stabilised zirconia's static permittivity, 21% on 4 values (mark 20%) and 44% on 1 change with doping, which misses; doped tetragonal and cubic films' static permittivity, 41% on 6 values (mark 25%), which misses; yttria-stabilised zirconia's optical permittivity, 9% on 1 value (mark 10%).", "For HfO2 and its alloys alone, the sizes were off by these amounts: static permittivity −31 to +145% (8 values).", "For ZrO2 and its alloys alone, the sizes were off by these amounts: static permittivity −11 to +27% (6 values); optical permittivity +9% (1 value).", "Laboratories differ by up to about half on these permittivities. Stiffnesses, piezoelectric constants, strained films and uncompensated vacancies weren't checked against measurements.", "Against denser k-meshes, in one or two doped cells, the semilocal permittivities, stiffnesses and e33 moved by 0.2% at most, and the shears' e by under 2%, but the one k-point splits tetragonal HfO2's two equal principal values by up to 6%.", "In 16 polar cells VASP, along our DFT code's patterns of shifts, differed on average by 2.9% in the ions' part of ε33, 3.7% in e33 and 0.6% in C33.", "In 3 doped hafnias, the standard deviation between two or three quasi-random arrangements was 0 to 2% in the monoclinic phase's mean static permittivity, 1 to 5% in the polar one's, 18 to 39% in the tetragonal one's and 7 to 43% in e33.", "In 5 doped zirconias, the standard deviation between two or three quasi-random arrangements was 0 to 1% in the monoclinic phase's mean static permittivity, 1 to 10% in the polar one's, 2 to 7% in the tetragonal one's and 3 to 32% in e33."], "doubts": ["Some of these results are doubtful; see the notes after them."], "phases": {"polar orthorhombic (Pca2₁)": {"mean_static_permittivity": {"r²SCAN+rVV10": 21.1, "r²SCAN": 21.8, "PBEsol": 22.4, "LDA": 21.2, "HSE06": 21.0}, "static_permittivity_11_22_33": {"r²SCAN+rVV10": [18.7, 22.4, 22.2], "r²SCAN": [19.2, 23.2, 22.9], "PBEsol": [19.9, 24.2, 23.1], "LDA": [18.9, 23.0, 21.9], "HSE06": [18.5, 22.2, 22.3]}, "mean_optical_permittivity": {"r²SCAN+rVV10": 4.68, "r²SCAN": 4.65, "PBEsol": 5.08, "LDA": 5.1, "HSE06": 4.37}, "e33_C_per_m2": {"r²SCAN+rVV10": -1.37, "r²SCAN": -1.24, "PBEsol": -1.29, "LDA": -1.42, "HSE06": -1.23}, "e31_C_per_m2": {"r²SCAN+rVV10": -1.37, "r²SCAN": -1.63, "PBEsol": -1.33, "LDA": -1.04, "HSE06": -1.65}, "e32_C_per_m2": {"r²SCAN+rVV10": -1.42, "r²SCAN": -1.41, "PBEsol": -1.35, "LDA": -1.33, "HSE06": -1.36}, "e15_C_per_m2": {"r²SCAN+rVV10": -0.19, "r²SCAN": -0.26, "PBEsol": -0.19, "LDA": -0.11, "HSE06": -0.27}, "e24_C_per_m2": {"r²SCAN+rVV10": 0.61, "r²SCAN": 0.59, "PBEsol": 0.65, "LDA": 0.68, "HSE06": 0.51}, "d33_pm_per_V": {"r²SCAN+rVV10": -2.2, "r²SCAN": -1.6, "PBEsol": -2.1, "LDA": -2.7, "HSE06": -1.6}, "d31_pm_per_V": {"r²SCAN+rVV10": -2.0, "r²SCAN": -3.2, "PBEsol": -2.1, "LDA": -0.8, "HSE06": -3.5}, "d32_pm_per_V": {"r²SCAN+rVV10": -2.1, "r²SCAN": -1.9, "PBEsol": -2.1, "LDA": -2.1, "HSE06": -1.7}, "d15_pm_per_V": {"r²SCAN+rVV10": -2.2, "r²SCAN": -3.2, "PBEsol": -2.4, "LDA": -1.3, "HSE06": -3.5}, "d24_pm_per_V": {"r²SCAN+rVV10": 6.6, "r²SCAN": 6.6, "PBEsol": 7.6, "LDA": 7.6, "HSE06": 5.5}, "d33f_pm_per_V": {"r²SCAN+rVV10": -3.54, "r²SCAN": -3.17, "PBEsol": -3.45, "LDA": -3.68, "HSE06": -3.1}, "C11_C22_C33_GPa": {"r²SCAN+rVV10": [388, 396, 390], "r²SCAN": [365, 394, 393], "PBEsol": [370, 379, 375], "LDA": [406, 398, 389], "HSE06": [357, 401, 398]}, "C23_C13_C12_GPa": {"r²SCAN+rVV10": [130, 119, 153], "r²SCAN": [129, 109, 142], "PBEsol": [127, 117, 148], "LDA": [136, 134, 167], "HSE06": [129, 105, 139]}, "C44_C55_C66_GPa": {"r²SCAN+rVV10": [92, 86, 125], "r²SCAN": [90, 80, 120], "PBEsol": [85, 80, 118], "LDA": [90, 89, 127], "HSE06": [92, 79, 119]}, "Hill_bulk_and_shear_moduli_GPa": {"r²SCAN+rVV10": [219, 110], "r²SCAN": [212, 107], "PBEsol": [212, 103], "LDA": [229, 110], "HSE06": [211, 108]}, "gap_eV": {"r²SCAN+rVV10": 3.8, "r²SCAN": 3.89, "PBEsol": 3.4, "LDA": 3.36, "HSE06": 5.0}, "lattice_constants_A": {"r²SCAN+rVV10": [5.247, 5.034, 5.073], "r²SCAN": [5.264, 5.047, 5.089], "PBEsol": [5.243, 5.034, 5.071], "LDA": [5.196, 4.993, 5.027], "HSE06": [5.262, 5.051, 5.092]}, "what_explains_them_in_r²SCAN+rVV10": {"volume_per_cation_site_A3": 33.5, "density_g_per_cm3": 10.358, "by_element": {"Dy": {"coordination": 6.4, "bond_A": 2.267, "bader_charge_e": 2.19, "mean_born_charge_e": 3.97, "shift_against_O_pm_per_MV_per_cm": 0.94, "shift_against_O_pm_per_percent_of_strain": -1.78}, "Hf": {"coordination": 6.7, "bond_A": 2.129, "bader_charge_e": 2.73, "mean_born_charge_e": 5.17, "shift_against_O_pm_per_MV_per_cm": 0.72, "shift_against_O_pm_per_percent_of_strain": -0.99}, "O": {"coordination": 3.4, "bond_A": 2.133, "bader_charge_e": -1.37, "mean_born_charge_e": -2.59}}, "largest_shear_stress_that_the_held_shape_leaves_GPa": 0.5, "anions'_mean_polar_shift_A": 0.273, "vacancies'_and_guest_anions'_sites": [{"what": "anion vacancy", "bonded_sites": ["Dy", "Hf", "Hf"], "nearest_dopant_A": 2.0}], "effective_polar_frequency_per_cm": 304, "ions'_part_of_the_permittivity_33": {"linear": 17.5, "between fields of ±1 MV/cm": 17.5}, "with_the_ions_clamped": {"e33_C_per_m2": 0.58, "C33_GPa": 443}, "ions'_part_of_e33_C_per_m2": {"linear": -1.95, "between strains of ±0.5%": -1.96}}}, "tetragonal (P4₂/nmc)": {"mean_static_permittivity": {"r²SCAN+rVV10": 60.0, "r²SCAN": 42.6, "PBEsol": 60.8, "LDA": 42.2, "HSE06": 38.3}, "static_permittivity's_principal_values": {"r²SCAN+rVV10": [20.1, 72.8, 86.9], "r²SCAN": [19.7, 40.5, 67.6], "PBEsol": [21.5, 76.9, 83.9], "LDA": [21.8, 48.3, 56.5], "HSE06": [20.7, 39.5, 54.8]}, "mean_optical_permittivity": {"r²SCAN+rVV10": 4.73, "r²SCAN": 4.65, "PBEsol": 5.13, "LDA": 5.17, "HSE06": 4.39}, "Hill_bulk_and_shear_moduli_GPa": {"r²SCAN+rVV10": [203, 62]}, "gap_eV": {"r²SCAN+rVV10": 4.97, "r²SCAN": 4.85, "PBEsol": 4.38, "LDA": 4.28, "HSE06": 6.07}, "lattice_constants_A": {"r²SCAN+rVV10": [5.154, 5.066, 5.075], "r²SCAN": [5.186, 5.094, 5.085], "PBEsol": [5.147, 5.064, 5.072], "LDA": [5.083, 5.021, 5.032], "HSE06": [5.183, 5.103, 5.083]}, "share_of_Hf_and_Zr_with_eight_bonds_of_those_that_vacancies_allow": {"r²SCAN+rVV10": 0.99, "r²SCAN": 0.42, "PBEsol": 0.99, "LDA": 0.99, "HSE06": 0.57}, "what_explains_them_in_r²SCAN+rVV10": {"volume_per_cation_site_A3": 33.13, "density_g_per_cm3": 10.475, "by_element": {"Dy": {"coordination": 7.8, "bond_A": 2.323, "bader_charge_e": 2.22, "mean_born_charge_e": 4.0, "shift_against_O_pm_per_MV_per_cm": 4.45}, "Hf": {"coordination": 6.7, "bond_A": 2.141, "bader_charge_e": 2.74, "mean_born_charge_e": 5.25, "shift_against_O_pm_per_MV_per_cm": 3.67}, "O": {"coordination": 3.4, "bond_A": 2.151, "bader_charge_e": -1.37, "mean_born_charge_e": -2.63}}, "largest_shear_stress_that_the_held_shape_leaves_GPa": 0.7, "anions'_mean_tetragonal_shift_along_a_b_c_A": [0.22, 0.01, 0.06], "vacancies'_and_guest_anions'_sites": [{"what": "anion vacancy", "bonded_sites": ["Hf", "Hf", "Hf", "Hf"], "nearest_dopant_A": 4.0}], "effective_polar_frequency_per_cm": 167, "ions'_part_of_the_permittivity_33": {"linear": 75.3, "between fields of ±1 MV/cm": 92.1}}}, "monoclinic (P2₁/c)": {"mean_static_permittivity": {"r²SCAN+rVV10": 17.0, "r²SCAN": 17.4, "PBEsol": 18.0, "LDA": 17.1, "HSE06": 16.8}, "static_permittivity's_principal_values": {"r²SCAN+rVV10": [14.4, 17.6, 19.1], "r²SCAN": [14.8, 17.9, 19.6], "PBEsol": [15.1, 18.5, 20.3], "LDA": [14.4, 17.7, 19.4], "HSE06": [14.5, 17.2, 18.7]}, "mean_optical_permittivity": {"r²SCAN+rVV10": 4.51, "r²SCAN": 4.48, "PBEsol": 4.87, "LDA": 4.9, "HSE06": 4.2}, "Hill_bulk_and_shear_moduli_GPa": {"r²SCAN+rVV10": [198, 97]}, "gap_eV": {"r²SCAN+rVV10": 4.25, "r²SCAN": 4.32, "PBEsol": 3.8, "LDA": 3.73, "HSE06": 5.45}, "lattice_constants_A": {"r²SCAN+rVV10": [5.294, 5.13, 5.189], "r²SCAN": [5.32, 5.151, 5.191], "PBEsol": [5.298, 5.133, 5.185], "LDA": [5.243, 5.086, 5.148], "HSE06": [5.326, 5.162, 5.186]}, "what_explains_them_in_r²SCAN+rVV10": {"angles_deg": [90.0, 90.0, 99.3], "volume_per_cation_site_A3": 34.78, "density_g_per_cm3": 9.979, "by_element": {"Dy": {"coordination": 6.8, "bond_A": 2.272, "bader_charge_e": 2.2, "mean_born_charge_e": 3.9, "shift_against_O_pm_per_MV_per_cm": 0.49}, "Hf": {"coordination": 6.6, "bond_A": 2.123, "bader_charge_e": 2.72, "mean_born_charge_e": 5.1, "shift_against_O_pm_per_MV_per_cm": 0.5}, "O": {"coordination": 3.4, "bond_A": 2.13, "bader_charge_e": -1.36, "mean_born_charge_e": -2.55}}, "largest_shear_stress_that_the_held_shape_leaves_GPa": 0.5, "vacancies'_and_guest_anions'_sites": [{"what": "anion vacancy", "bonded_sites": ["Hf", "Hf", "Hf"], "nearest_dopant_A": 3.6}], "effective_polar_frequency_per_cm": 342, "ions'_part_of_the_permittivity_33": {"linear": 13.0, "between fields of ±1 MV/cm": 13.0}}}}, "changes": {"from": "HfO2, stress-free", "the polar phase's mean static permittivity": {"r²SCAN+rVV10": 0.2, "r²SCAN": 0.2, "PBEsol": 0.1, "LDA": 0.1, "HSE06": 0.2, "methods_agree_on_the_sign": "too close to tell"}, "the polar phase's e33, in C/m²": {"r²SCAN+rVV10": 0.03, "r²SCAN": 0.03, "PBEsol": 0.05, "LDA": 0.05, "HSE06": 0.07, "methods_agree_on_the_sign": "yes"}, "the polar phase's d33 with its plane clamped, in pm/V": {"r²SCAN+rVV10": -0.12, "r²SCAN": -0.07, "PBEsol": -0.03, "LDA": -0.04, "HSE06": 0.01, "methods_agree_on_the_sign": "too close to tell"}, "the tetragonal phase's mean static permittivity": {"r²SCAN+rVV10": -19.6, "r²SCAN": -79.5, "PBEsol": -24.6, "LDA": -14.0, "HSE06": -43.0, "methods_agree_on_the_sign": "yes"}, "the monoclinic phase's mean static permittivity": {"r²SCAN+rVV10": -0.3, "r²SCAN": -0.2, "PBEsol": -0.2, "LDA": -0.4, "HSE06": -0.2, "methods_agree_on_the_sign": "too close to tell"}}, "r²SCAN+rVV10_structure_of_the_polar_phase": {"cell_A": [[10.494, 0.0, 0.0], [0.0, 10.068, 0.0], [0.0, 0.0, 10.147]], "fractional_positions": {"Dy": "0.9882 0.9955 0.9975; 0.7646 0.4886 0.7442", "Hf": "0.9843 0.9908 0.5014; 0.0183 0.7555 0.7490; 0.0190 0.7581 0.2495; 0.9843 0.4904 0.9997; 0.9844 0.4906 0.4971; 0.0157 0.2585 0.7501; 0.0175 0.2610 0.2509; 0.7659 0.9869 0.7461; 0.7681 0.9949 0.2544; 0.7398 0.7684 0.0183; 0.7354 0.7599 0.4971; 0.7667 0.4911 0.2499; 0.7337 0.2578 0.0015; 0.7338 0.2555 0.4979; 0.4834 0.9917 0.9976; 0.4824 0.9937 0.4969; 0.4984 0.7640 0.7414; 0.5148 0.7587 0.2486; 0.4857 0.4898 0.0038; 0.4865 0.4876 0.5036; 0.5159 0.2550 0.7511; 0.5162 0.2588 0.2500; 0.2606 0.9925 0.7500; 0.2665 0.9918 0.2485; 0.2345 0.7563 0.9994; 0.2322 0.7578 0.4978; 0.2681 0.4878 0.7506; 0.2685 0.4914 0.2525; 0.2331 0.2619 0.0040; 0.2335 0.2577 0.4999", "O": "0.8565 0.8448 0.8716; 0.8831 0.8508 0.6247; 0.8689 0.8559 0.3774; 0.8780 0.8506 0.1337; 0.9358 0.5927 0.8230; 0.8230 0.5923 0.5538; 0.9367 0.5872 0.3120; 0.8119 0.5875 0.0600; 0.8733 0.3434 0.8786; 0.8847 0.3514 0.6212; 0.8660 0.3556 0.3746; 0.8833 0.3591 0.1272; 0.9304 0.0854 0.7984; 0.8116 0.0827 0.5626; 0.9349 0.0914 0.3211; 0.8099 0.0944 0.0791; 0.6149 0.8610 0.8745; 0.6280 0.8909 0.6250; 0.6151 0.8927 0.3756; 0.6318 0.9015 0.1273; 0.5830 0.6465 0.5942; 0.6848 0.6628 0.3174; 0.5718 0.6588 0.0702; 0.6133 0.3887 0.8781; 0.6273 0.3814 0.6196; 0.6181 0.3965 0.3737; 0.6334 0.3936 0.1264; 0.6788 0.1485 0.8265; 0.5665 0.1541 0.5718; 0.6805 0.1604 0.3214; 0.5615 0.1612 0.0698; 0.3624 0.8564 0.8721; 0.3784 0.8576 0.6197; 0.3654 0.8549 0.3717; 0.3873 0.8556 0.1212; 0.4480 0.5905 0.8247; 0.3260 0.5954 0.5763; 0.4361 0.5921 0.3263; 0.3208 0.5912 0.0739; 0.3673 0.3555 0.8758; 0.3831 0.3539 0.6262; 0.3691 0.3561 0.3776; 0.3824 0.3551 0.1275; 0.4332 0.0843 0.8169; 0.3154 0.0905 0.5702; 0.4337 0.0903 0.3196; 0.3169 0.0881 0.0672; 0.1210 0.8851 0.8680; 0.1326 0.8945 0.6217; 0.1166 0.8950 0.3748; 0.1409 0.8873 0.1285; 0.1891 0.6549 0.8194; 0.0708 0.6572 0.5699; 0.1843 0.6583 0.3219; 0.0656 0.6615 0.0676; 0.1193 0.3948 0.8761; 0.1353 0.3948 0.6265; 0.1192 0.3947 0.3759; 0.1351 0.4034 0.1272; 0.1794 0.1568 0.8262; 0.0669 0.1609 0.5679; 0.1857 0.1606 0.3203; 0.0713 0.1736 0.0772"}}, "notes_on_the_results": {"doubts": ["In r²SCAN and HSE06 the tetragonal cell has distorted with the cell's own period, and only 42 to 57% of the Hf and Zr that could have eight bonds keep them. That can halve its permittivity. The other methods are in a less distorted form.", "The tetragonal phase's ions don't respond linearly to fields of ±1 MV/cm in r²SCAN+rVV10, so its linear values may hold only for much smaller ones.", "The tetragonal phase's atoms moved further after its cell was relaxed, which leaves a stress of 1.6 GPa in r²SCAN."]}, "run_times": ["one phase's search with PET-MAD, and its r²SCAN+rVV10 relaxations in our DFT code, 3 runs (95 atoms): 793 to 1,310 s each on 4 vCPUs (AMD EPYC).", "one phase's search with PET-MAD, and its r²SCAN+rVV10 relaxations in our DFT code, 3 runs (95 atoms): 1,064 to 1,925 s each on 8 vCPUs (AMD EPYC).", "r²SCAN+rVV10 relaxations and responses to fields and strains, for 3 phases, in our DFT code (95 atoms): 5,655 s on 8 vCPUs (AMD EPYC).", "the phases relaxed again in r²SCAN, in our DFT code, with steps from PET-MAD (95 atoms): 322 s on 4 vCPUs (AMD EPYC).", "r²SCAN relaxations and responses to fields and strains, for 3 phases, in our DFT code (95 atoms): 3,100 s on 8 vCPUs (AMD EPYC).", "the phases relaxed again in PBEsol, in our DFT code, with steps from PET-MAD (95 atoms): 169 s on 4 vCPUs (AMD EPYC).", "PBEsol relaxations and responses to fields and strains, for 3 phases, in our DFT code (95 atoms): 2,142 s on 8 vCPUs (AMD EPYC).", "the phases relaxed again in LDA, in our DFT code, with steps from PET-MAD (95 atoms): 207 s on 4 vCPUs (AMD EPYC).", "LDA relaxations and responses to fields and strains, for 3 phases, in our DFT code (95 atoms): 2,071 s on 8 vCPUs (AMD EPYC).", "HSE06 relaxations and responses to fields and strains, for 3 phases, in our DFT code (95 atoms): 556 s on one H200."]}